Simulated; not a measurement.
{"step": "Ga–H → H in one of that atom's back bonds", "site": "a dangling bond on Ga, backed by three As", "place": "0.8 Å into the In₀.₅Ga₀.₅As from interface 2, the lower (110) face of In₀.₅Ga₀.₅As under Al₂O₃", "stack": "Al₂O₃ on In₀.₅Ga₀.₅As(110)", "series": ["the step X–H → H in one of that atom's back bonds (X is the site's own atom), at the dangling bonds in a stack of Al₂O₃ on In₀.₅Ga₀.₅As(110)"], "model": "The clean cell has 262 atoms and is 11.8 × 12.5 Å in the plane. It repeats 18 Å of In₀.₅Ga₀.₅As and 12 Å of amorphous Al₂O₃, with no vacuum. The cell is a periodic stack of 18 Å of In₀.₅Ga₀.₅As(110), at its own r²SCAN lattice in the plane, and 12 Å of amorphous Al₂O₃, of about 3.2 g/cm³. The alloy is ordered, with In and Ga in alternate (110) planes, and Ga in the outer ones. The channel's two faces have 8 Ga–O, 4 As–Al, 2 Ga–H and 2 As–H bonds. The film has just enough oxygen to close every shell. The learned potentials NEP89 and PET-MAD melted the film and cooled it over about 110 ps, with restraints that kept the faces' chosen bonds, the layers and a small dipole, and kept it from crystallising. It was chosen from several such quenches for a clean gap and a weak field in the channel, in r²SCAN. r²SCAN made and undid 12 defects in it, to let it settle, and relaxed its atoms and its period. A real interface has many local structures, and this is only one model. Its faces' As was allowed to bond to the film's metal but not to O, which sets a large dipole. Six As and two Ga atoms there are threefold. In HSE06 the film's bands, and probably its defects' levels with them, lie 1.5 eV lower against the channel than on a cation-terminated (001) face, and the barrier for electrons is 1.2 eV in place of 2.8. Measured barriers are nearer the latter.", "method": "Plane-wave PAW DFT in our DFT code, with waves that fade out about a cutoff of 510 eV and end at 561, the one k-point (¼, ¼, ¼) and 0.01 eV of Gaussian smearing. A model of springs sketched routes for this step, with its possible partners and the sides from which they meet. A learned potential followed those, and proposed 3 routes. The meta-GGA r²SCAN took a single point at each one's top, and relaxed the ends of each, with all atoms free in a fixed lattice. It ran a climbing-image nudged elastic band of five inner images on 2 of them, and the one with about the lowest top is given, with a preference for the named bonds and for low ends. The screened hybrid HSE06 then relaxed that route's ends and band again. The values in the double range-separated hybrid HISS are single points on HSE06's structures. The values in the GGA RPBE are single points on r²SCAN's structures. The periodic images of each stage's fitted dipole are removed by this study's own model of layered dielectrics. Every functional's start, top and end were solved with a search for lower electronic states. This is one step at one site of one model, and another mechanism can be lower. The energies have no vibrations, tunnelling or temperature.", "known_errors": "Against 10 measured activation energies of H₂'s reaction with dangling bonds and of the H's loss, with zero-point terms, HSE06 was 0.35 eV off on average (16% of their size). That missed our marks, but beat predicting no change between like cases. The others' mean misses were: HISS 0.36 eV (17%), r²SCAN 0.39 eV (18%). At the Si and Ge of a channel, its barriers counted from H₂ in the gas were on average 0.33 eV too low (21%), and its energies to free an H atom 0.48 eV too high (18%). Some of the measured barriers count from H₂ dissolved in the oxide, which could move that first error by 0.1 eV (6%) either way. Those are all in Si, SiGe, SiC or SiO₂, and no other material's, passivant's or step's energy was checked. In 162 cases drawn at random, a wider search from another seed found a top over 0.1 eV lower in r²SCAN for 11, by up to 1.05 eV (65% of its barrier). In 124 cases, VASP's r²SCAN barrier on the same structures differed by 0.01 eV on average (0.9%).", "notes": ["In HSE06 and r²SCAN H263 ends on As6 alone, and not midway in a bond."], "conventions": "The reaction energy is the end's less the start's. Each is this route's own local minimum, with the reactants or the products side by side, and their lowest form can lie well under it. Atoms keep their numbers in the clean stack, but for added ones and the site's own H, which follow those, and z runs across the layers. Each near atom is given in one periodic image, so a bond may cross the cell's edge. An IAO charge is an atom's charge in our DFT code's intrinsic atomic orbitals.", "bonds_in_HSE06": {"broken": ["Ga5–As6", "Ga5–H263"], "formed": ["As6–H263"]}, "barrier_eV": {"HSE06": 1.54, "HISS": 1.67, "r²SCAN": 1.43, "RPBE": 1.36}, "reverse_barrier_eV": {"HSE06": 0.49, "HISS": 0.51, "r²SCAN": 0.37, "RPBE": 0.46}, "reaction_energy_eV": {"HSE06": 1.04, "HISS": 1.16, "r²SCAN": 1.06, "RPBE": 0.9}, "agreement_of_the_functionals": {"spread_of_the_barrier": "0.31 eV, or 20% of HSE06's barrier", "all_give_the_reaction_energy_one_sign": true}, "paths": {"HSE06": {"distance_along_it_angstrom": [0.0, 0.58, 1.3, 2.01, 2.54, 3.11, 3.58], "uncorrected_energy_eV": [0.0, 0.11, 0.93, 1.54, 1.25, 1.08, 1.04], "lengths_angstrom": {"Ga5–As6": [2.53, 2.53, 3.01, 3.28, 3.47, 3.74, 3.72], "Ga5–H263": [1.57, 1.57, 1.53, 1.65, 1.98, 2.34, 2.52], "As6–H263": [3.36, 3.08, 2.58, 1.97, 1.59, 1.53, 1.53]}}, "r²SCAN": {"distance_along_it_angstrom": [0.0, 0.68, 1.3, 1.95, 2.46, 2.95, 3.45], "uncorrected_energy_eV": [0.0, 0.2, 0.96, 1.43, 1.22, 1.09, 1.06], "lengths_angstrom": {"Ga5–As6": [2.53, 2.59, 3.06, 3.29, 3.43, 3.64, 3.69], "Ga5–H263": [1.57, 1.56, 1.53, 1.64, 1.93, 2.22, 2.47], "As6–H263": [3.36, 2.96, 2.57, 2.0, 1.61, 1.54, 1.53]}}}, "hydrogen's_vibrations_in_r²SCAN": {"moving_atoms_with_all_others_held": ["H263"], "harmonic_modes_per_cm": {"start": [539, 560, 1853], "top": ["559i", 632, 1477], "end": [481, 556, 2046]}, "zero_point_energy_to_add_eV": {"barrier": {"H": -0.052, "D": -0.037}, "reverse_barrier": {"H": -0.06, "D": -0.043}, "reaction_energy": {"H": 0.008, "D": 0.006}}}, "rates": {"about": "Estimates as (kT/h) exp(−barrier/kT), with any zero-point term above, and with no entropy or tunnelling. They are for atoms that already lie as at that end, so the supply of a reactant isn't in them. A barrier under 0.15 eV has none, nor has a path with no top between its ends, or an end that is held or that lies over a dip. The isotope ratio is from the harmonic partition functions of the modes above. An error of 0.1 eV is a factor of 18 at 125 °C, and of 6 at 400 °C.", "forward at 125 °C": {"log10_per_second": {"HSE06": -5.9, "HISS": -7.6, "r²SCAN": -4.5, "RPBE": -3.6}, "spread_in_decades": 4.0, "rate_over_that_with_D_for_every_moving_H": 1.8}, "forward at 400 °C": {"log10_per_second": {"HSE06": 2.0, "HISS": 1.0, "r²SCAN": 2.8, "RPBE": 3.4}, "spread_in_decades": 2.4, "rate_over_that_with_D_for_every_moving_H": 1.6}, "reverse at 125 °C": {"log10_per_second": {"HSE06": 7.5, "HISS": 7.2, "r²SCAN": 9.0, "RPBE": 7.9}, "spread_in_decades": 1.8, "rate_over_that_with_D_for_every_moving_H": 2.0}, "reverse at 400 °C": {"log10_per_second": {"HSE06": 9.9, "HISS": 9.8, "r²SCAN": 10.8, "RPBE": 10.2}, "spread_in_decades": 1.0, "rate_over_that_with_D_for_every_moving_H": 1.7}}, "electrons_in_HSE06": {"gap of In₀.₅Ga₀.₅As, eV": 0.52, "start": {"iao_charges": {"H263": -0.12, "Ga5": 0.08, "As6": -0.29}}, "top": {"iao_charges": {"H263": -0.04, "Ga5": 0.06, "As6": -0.27}, "localised orbitals over the valence edge of In₀.₅Ga₀.₅As": [{"eV": 0.34, "spin": "both", "filling": 1.0, "largest_shares": {"As6": 0.25, "Ga5": 0.18, "H263": 0.11, "As1": 0.07}}]}, "end": {"iao_charges": {"H263": 0.01, "Ga5": 0.07, "As6": -0.18}, "localised orbitals over the valence edge of In₀.₅Ga₀.₅As": [{"eV": -0.09, "spin": "both", "filling": 1.0, "largest_shares": {"Ga5": 0.28, "As1": 0.18, "As17": 0.09}}]}}, "ends_in_HSE06": {"start": [{"atom": "H263", "bonds_angstrom": {"Ga5": 1.575}}, {"atom": "Ga5", "bonds_angstrom": {"H263": 1.575, "As17": 2.488, "As6": 2.531, "As1": 2.542}, "bond_angles_degrees": [104.2, 107.1, 107.8, 107.8, 114.3, 115.0]}, {"atom": "As6", "bonds_angstrom": {"Ga4": 2.43, "Ga5": 2.531, "In15": 2.622}, "bond_angles_degrees": [90.8, 101.2, 113.0]}], "end": [{"atom": "H263", "bonds_angstrom": {"As6": 1.529}}, {"atom": "Ga5", "bonds_angstrom": {"As1": 2.639, "As17": 2.689}, "bond_angles_degrees": [104.8]}, {"atom": "As6", "bonds_angstrom": {"H263": 1.529, "Ga4": 2.41, "In15": 2.664}, "bond_angles_degrees": [89.3, 92.0, 92.3]}]}, "near_atoms_in_HSE06_angstrom": {"start": {"H263": [1.12, -1.07, -0.43], "Ga5": [0.05, -1.08, 0.72], "As6": [-1.42, 0.95, 0.43], "O233": [-0.63, -0.01, -2.75], "Al257": [0.21, 1.59, -2.67], "Ga4": [-0.32, 3.02, 1.06], "O117": [1.21, 2.6, -1.7], "As17": [1.4, -1.11, 2.82], "As1": [-1.4, -3.15, 0.38], "Al255": [0.25, -1.36, -3.53], "Al177": [-2.35, -0.16, -3.04], "O202": [1.84, -1.54, -3.11], "In15": [-2.77, 0.94, 2.68], "In21": [3.01, 0.93, 2.71], "As16": [1.36, 2.98, 2.84], "O139": [-3.23, 1.3, -2.6], "As12": [4.31, 0.98, 0.42], "O261": [-0.54, -2.99, -3.44], "O207": [1.9, -4.41, -1.15], "O122": [-4.87, -0.37, -0.84], "In18": [-2.82, -3.15, 2.59], "Al179": [-4.72, 1.28, -1.56], "Al221": [3.42, -3.66, -1.32], "In24": [3.07, -3.11, 2.74], "Ga2": [-0.29, -5.17, 1.11]}, "top, those over 0.1 Å from the start": {"H263": [0.0, 0.0, 0.0], "Ga5": [0.35, -1.49, 0.61], "As6": [-1.54, 1.18, 0.33], "Ga4": [-0.37, 3.11, 1.08]}, "end, those over 0.1 Å from the start": {"H263": [-0.33, 0.27, 1.05], "Ga5": [0.81, -1.81, 0.19], "As6": [-1.42, 1.15, 0.44], "Ga4": [-0.32, 3.17, 1.16], "As1": [-1.4, -3.24, 0.32]}}, "other_routes_in_r²SCAN": ["Its top lies 0.01 eV over the given one's."], "run_times": ["r²SCAN relaxation in our DFT code (262 atoms): 150 s on 16 vCPUs (AMD EPYC).", "r²SCAN single point with a search for lower states in our DFT code, 4 runs (262 atoms): 126 to 681 s each on 32 vCPUs (AMD EPYC, Intel Xeon).", "sketches of the reaction's routes from a model of springs: 3 s on 2 vCPUs (Intel Xeon).", "searches for saddles and their ends with a learned potential, and not DFT (262 atoms): 37 s on one shared H100.", "r²SCAN single point in our DFT code, 3 runs (262 atoms): 80 to 99 s each on 16 vCPUs (AMD EPYC).", "r²SCAN relaxation of a reaction's end in our DFT code, 6 runs (262 atoms): 168 to 324 s each on 16 vCPUs (AMD EPYC, Intel Xeon).", "r²SCAN elastic band in our DFT code, 2 runs (262 atoms): 823 to 2,041 s each on 32 vCPUs (Intel Xeon).", "HSE06 relaxation in our DFT code (262 atoms): 30 s on one H200.", "HSE06 single point with a search for lower states in our DFT code (262 atoms): 59 s on one H200.", "HSE06 relaxation of a reaction's end in our DFT code, 2 runs (262 atoms): 240 to 521 s each on 32 vCPUs (AMD EPYC, AMD EPYC 9755).", "HSE06 elastic band in our DFT code (262 atoms): 129 s on one H100.", "HSE06 single point with a search for lower states in our DFT code, 3 runs (262 atoms): 55 to 56 s each on one H100.", "HISS single point with a search for lower states in our DFT code, 4 runs (262 atoms): 70 to 85 s each on one H100.", "RPBE single point with a search for lower states in our DFT code, 4 runs (262 atoms): 117 to 272 s each on 32 vCPUs (AMD EPYC, AMD EPYC 9755, Intel Xeon).", "r²SCAN displacements of hydrogen in our DFT code, 3 runs (262 atoms): 303 to 877 s each on 16 vCPUs (AMD EPYC, AMD EPYC 9755)."]}